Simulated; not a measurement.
{"formula": "ScCrPt6", "space_group": "P4/mmm", "property": "magnetic moments under pressure", "method": {"name": "r²SCAN, from cells of slightly less and more volume with the shape and atoms relaxed, at 0 K", "program": "dft", "known_error": "In our tests of r²SCAN on three strongly magnetic metals, the net moment's fall with pressure was within 12% of the measured one in two of them, but three times too small in YFe₂, and in 29 crystals whose d ln m/d ln V was 1 or more, another meta-GGA found no magnetic order in half, and typically differed by a factor of two in the rest."}, "notes": ["The values leave out spin–orbit coupling.", "The remaining notes are on the crystal's structure and ground state.", "r²SCAN puts the magnetic metals Cr, Fe and Co too low in energy beside many of their compounds, so one that has been made can seem unstable, most of all where that element is among its competing phases.", "r²SCAN can give a metal moments that are too large, or that the real one lacks, and can choose the wrong order."], "structure": {"cell": {"a": 3.932, "c": 7.928}, "sites": [["Sc", "1a", 0, 0, 0], ["Cr", "1b", 0, 0, 0.5], ["Pt", "1c", 0.5, 0.5, 0], ["Pt", "1d", 0.5, 0.5, 0.5], ["Pt", "4i", 0, 0.5, 0.2542]], "relaxed_in": "r²SCAN", "starting_structure": "a calculated one from the Alexandria database"}, "values": {"log_moment_slope_with_log_volume": 0.6, "hydrostatic_bulk_modulus_GPa": 225}, "ground_state": {"method": "r²SCAN", "program": "dft", "energy_above_hull_meV_per_atom": 17, "magnetic_order": "antiferromagnetic"}, "notes_on_the_results": {"notes": ["With 2% less and more volume (steps of 0.02 in ln V), and the shape and atoms relaxed, in the same magnetic order, the pressure changes by +4.73 and −4.26 GPa, which is a bulk modulus of 225 GPa. Each 1% of volume changes a by 0.33% and c by 0.34%.", "The integral of the spin density's size, which is 0.51 μB per atom, changes by −1.22% when squeezed and by +1.18% when stretched, so d ln m/d ln V is 0.60."]}, "run_times": {"this_property": ["r²SCAN relaxation in a fixed cell, 7 runs (16 atoms, 392 k-points, spin-polarised): from 34 s to 48 s (both of those: 1 step) on 16 vCPUs (AMD EPYC), summing to 4.9 min."]}}